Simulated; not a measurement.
{"formula": "Sr3VBr8", "space_group": "C222", "property": "orbital make-up of the electronic states", "method": {"name": "r²SCAN+U+rVV10 (U = 1 eV on V), with Löwdin's projections of the states", "program": "our DFT code", "known_error": "In our tests on eleven compounds of Cr to Ni, VASP's U, which acts on other orbitals than our DFT code's, gave the d states 1 to 9 points more of the valence edge, in one made the lowest empty state another band's, and moved the d states' centre up by up to 0.4 eV and the anion's p down by up to 0.6 in the five where those were compared, while another choice of orbitals often changes a share by 10 to 60% of itself."}, "notes": ["Our DFT code projects the states on free atoms' orbitals, made orthogonal by Löwdin's method, and our own script averages over energy, so counts and shares are approximate.", "A shell's centre is the mean energy of the middle 80% of its filled states, over all its element's atoms, and its marks are the means around their 10% and 90% points. Its count includes its share of the bonds, so a formally empty shell has one too.", "Energies are from the valence-band top, and states are counted down to −17 eV. A shell may have gaps between its marks, so its centre is a mean and needn't be a level. Weight in a distant band can pull a mark far out, and the centre too.", "The U lowers the filled states of the shell that it acts on and raises the empty ones, so these figures depend on its size.", "The shares of the highest filled and the lowest empty state are means over any states that are degenerate with them. Those within 0.3 eV can differ, since a flatter band nearby can outweigh that state.", "The rest of the states lies in shells that aren't named, such as most elements' outer s, or in no orbital, as between the atoms. Most metals' empty p shells aren't projected on, so their neighbours' counts and shares take in part of that weight.", "The empty d shell of Sr is projected on for the shares, and not for the counts.", "The d shell of Sr is wide enough to take in part of the neighbours' states, so its weight in the filled states can be too high.", "These states are calculated without spin–orbit coupling, which would split Br 4p.", "The remaining notes are on the crystal's structure and ground state.", "In our tests on five chlorides and bromides, the gap in r²SCAN with a U was up to 1.5 eV too narrow.", "r²SCAN+U+rVV10 can choose the wrong magnetic order, or give one to a crystal that really has none."], "caution": "The crystal's structure or ground state is in some doubt; see the notes after the results.", "structure": {"cell": {"a": 8.471, "b": 12.27, "c": 8.454}, "sites": [["Sr", "2a", 0, 0, 0], ["Sr", "4k", 0.25, 0.25, 0.7429], ["V", "2d", 0, 0, 0.5], ["Br", "4g", 0, 0.2469, 0], ["Br", "4h", 0, 0.2172, 0.5], ["Br", "8l", 0.2288, 0.0024, 0.7229]], "relaxed_in": "r²SCAN+U+rVV10 (U = 1 eV on V)", "starting_structure": "a calculated one from the Alexandria database"}, "values": {"filled_shells": {"V 3d": {"electrons_per_atom": 3.6, "centre_eV": -0.69, "lower_mark_eV": -3.1, "upper_mark_eV": 0.0}, "Br 4p": {"electrons_per_atom": 5.7, "centre_eV": -2.6, "lower_mark_eV": -3.5, "upper_mark_eV": -1.8}}, "shares_within_0.3_eV_of_the_valence_band_top_percent": {"V 3d": 86, "Br 4p": 13, "Sr 4d": 1, "the rest": 1}, "shares_within_0.3_eV_of_the_conduction_band_bottom_percent": {"V 3d": 79, "Br 4p": 12, "Sr 4d": 4, "the rest": 5}, "shares_of_the_highest_filled_state_percent": {"V 3d": 83, "Br 4p": 16, "Sr 4d": 1}, "shares_of_the_lowest_empty_state_percent": {"V 3d": 78, "Br 4p": 10, "Sr 4d": 4, "the rest": 8}, "other_spins_edge_below_the_valence_band_top_eV": 1.54, "other_spins_edge_above_the_conduction_band_bottom_eV": 0.46, "top_and_bottom_have_opposite_spins": false}, "ground_state": {"method": "r²SCAN+U+rVV10", "program": "our DFT code", "energy_above_hull_meV_per_atom": 90, "magnetic_order": "ferromagnetic", "kind_of_order_is_decided_in_this_method": false}, "notes_on_the_results": {"notes": ["The remaining notes are on the crystal's structure and ground state.", "The magnetic order is undecided, since the lowest states are too close to rank with confidence. The spins lie 7.5 Å or more apart and hardly couple, so they would be paramagnetic at all but the lowest temperatures.", "The gap depends on the order: in r²SCAN+U+rVV10 and on the same k-points, another state, with opposed spins and no net moment, has a gap that is 0.15 eV wider."]}, "run_times": {"this_property": ["Our DFT code, r²SCAN+U+rVV10 single point with density of states, 2 runs (12 atoms, 48 k-points, 448-point k-mesh for the density of states, spin-polarised): 43 s to 1.8 min each on 16 vCPUs.", "Of these, the runs added for the analysis of the shells (methods run: r²SCAN+U+rVV10) used 11 vCPU-minutes.", "Of these, the runs added for the analysis of the band edges (methods run: r²SCAN+U+rVV10) used 28 vCPU-minutes.", "A calculation may also rest on runs that weren't added for it."]}}